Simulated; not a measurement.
{"formula": "Ag2SbSe3", "space_group": "Cmc2_1", "property": "band gap", "method": {"name": "HSE06, without phonons or spin–orbit coupling", "program": "dft", "known_error": "In our tests HSE06 closed several narrow gaps, of up to 0.3 eV, and an optical one of 0.75 eV. A zero can also be false where the real crystal has a lower symmetry."}, "notes": ["The calculation keeps the crystal's symmetry, so it could miss a gap that needs orbitals or charges to order, or atoms to pair."], "values": {"band_gap_eV": 0.0, "band_gap_with_spin_orbit_eV": null}, "structure": {"cell": {"a": 12.174, "b": 8.157, "c": 6.821}, "sites": [["Ag", "8b", 0.1725, 0.1623, 0], ["Sb", "4a", 0, 0.3154, 0.4675], ["Se", "4a", 0, 0.3007, 0.8431], ["Se", "8b", 0.1697, 0.1424, 0.3793]], "relaxed_in": "r²SCAN+rVV10", "starting_structure": "a calculated one from the Alexandria database"}, "ground_state": {"method": "r²SCAN+rVV10", "program": "dft", "energy_above_hull_meV_per_atom": 123, "band_gap_eV": 0.0, "band_gap_with_spin_orbit_eV": 0.0, "magnetic_order": "none"}, "notes_on_the_results": {"notes": ["HSE06 with spin–orbit coupling wasn't run, since so plain a metal would have no gap with it either.", "The remaining notes are on the crystal's structure and ground state.", "Another structure of this formula, one from Alexandria in space group Pnma, lies 108 meV per atom below the crystal."]}, "run_times": {"this_property": ["HSE06 single point with band energies (12 atoms, 60 k-points, bands at 11 k-points): 1.8 min on 16 vCPUs (Intel Xeon).", "HSE06 single point (12 atoms, 60 k-points): 41 s on 16 vCPUs (AMD EPYC).", "Together these used 40 vCPU-minutes."]}}